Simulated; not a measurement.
{"pair": "N–Cr", "atomic_numbers": [7, 24], "series": ["Short-range repulsion between N and another atom", "Short-range repulsion between Cr and another atom"], "about": "The energy of two neutral atoms as they're pushed together, over that of the separate atoms in the same method. It sets how an ion scatters and slows in plasma etching, sputtering and implantation. Each value is that of the lowest electronic state found with the nuclei at rest. A real collision can be too fast to stay in that state, and can eject electrons, and in a solid the neighbours change the last few eV.", "method": "All-electron calculations in PySCF, spin-unrestricted, with scalar relativity (spin-free X2C), Gaussian nuclei, density fitting and no spin–orbit coupling. The basis is Dyall's uncontracted all-electron triple-zeta one, to which we added even-tempered diffuse functions, and d and f functions in its gaps. It has no counterpoise correction. Of the functionals, r²SCAN is the main one, and only ωB97M-V has a term for dispersion.", "search": "At each distance r²SCAN searched the spins and the numbers of filled σ, π, δ and φ orbitals, in the like double-zeta basis, with real orbitals and the symmetry C2v. It moved one electron at a time, tried the neighbouring distances' configurations and orbitals, and tried opposite spins on the two atoms. The other methods ranked up to twelve of its configurations within 2 eV of its lowest, in that basis. Its own lowest few and each of theirs were then run in the triple-zeta basis, where each method gives its lowest. They all start from r²SCAN's orbitals, so they can miss a state that it puts higher or lacks, as where Hartree–Fock would part the two spins further, or slide into another of the same symmetry. No solution's stability was tested, so one may be a saddle point, and too high. For each free atom, up to eight within 2 eV were run in every method. A d-block atom was also run from every high-spin filling of its s and d orbitals, and of their hybrids. Under about 100 eV, Hartree–Fock then made a like search of its own for the pair, and gives the lower of its two results. MP2 and CCSD(T) weren't run on that search's states.", "correlated_methods": "CCSD(T) is unrestricted MP2 in the triple-zeta basis, plus the difference between CCSD(T) and MP2 in the double-zeta one, without its highest empty orbitals. For the pair it's the lowest over the configurations that are lowest in r²SCAN, ωB97M-V or MP2. A run with an amplitude over 0.6 has broken down, and isn't counted, for the pair or for an atom. CCSD(T) also needs the same Hartree–Fock determinant in both bases. So under 100 eV it isn't given where a jump in the difference between their MP2 correlation energies suggests otherwise, as at about 0.2% of points. MP2 and CCSD(T) correlate all 31 electrons.", "formulas": "ZBL, Kr–C and Molière aren't calculations of this pair. They're the general screened Coulomb formulas that simulators of sputtering and implantation use, with the last two on Firsov's screening length, as in SDTrimSP's manual (Mutzke et al., report IPP 2019-02).", "numerical_checks": "A sample of 89 pairs was searched again, about twice as widely. Atoms with open d shells are the hardest to search, and there is one such atom in 39 of those pairs, and two in 14. Of the sample's 1845 distances, the second search was over 0.05 eV lower at 5 (at worst by 0.08 eV, for Mg–La at 2.2 Å, or 4% of its energy of 2.11 eV), and the first at 4 (at worst by 0.12 eV, for Br–Zr at 2 Å, or 7.1% of its energy of -1.67 eV). At 24 test geometries of 12 pairs, a much finer grid, exact integrals on the same density, and dropping fewer nearly dependent functions each moved r²SCAN's repulsion by at most 0.004 eV, and at most 0.7%.", "lab_check": "This sort of pair hasn't been checked against measurements, which we have only for pairs of noble gases. Pairs of noble gases missed our check against 26 curves of 14 pairs, which were fitted to the scattering of fast beams between 1954 and 1974, and mostly come from one review (Leonas, Sov. Phys. Usp. 15, 266 (1973)). At the middles of those curves, from 0.4 to 78 eV, r²SCAN's closest approach is off by a mean 5.4% (the mark was 5%, the signed mean is +3.7% and the worst 13%), CCSD(T)'s by 5.4% and the ZBL formula's by 9.7%. In its changes between pairs, of a mean 0.61 Å, r²SCAN is off by 21% (the mark was a third), with the right sign in 219 of the 222 over 0.1 Å.", "free_atoms_in_r²SCAN": {"N": {"spin": 3, "highest_filled_level_eV": -8.89}, "Cr": {"spin": 6, "highest_filled_level_eV": -3.82}}, "energies_eV": [{"distance_Å": 0.1, "r²SCAN": 12037.0, "LDA": 12027.2, "PBE0": 12036.0, "ωB97M-V": 12038.2, "Hartree–Fock": 12045.8, "MP2": 12036.3, "CCSD(T)": 12038.1, "ZBL": 11834.1, "Kr–C": 12150.7, "Molière": 11603.2}, {"distance_Å": 0.125, "r²SCAN": 8405.9, "LDA": 8395.4, "PBE0": 8405.0, "ωB97M-V": 8407.1, "Hartree–Fock": 8415.2, "MP2": 8406.1, "CCSD(T)": 8407.7, "ZBL": 8221.7, "Kr–C": 8454.3, "Molière": 8088.8}, {"distance_Å": 0.15, "r²SCAN": 6143.1, "LDA": 6132.9, "PBE0": 6142.3, "ωB97M-V": 6144.4, "Hartree–Fock": 6152.2, "MP2": 6143.9, "CCSD(T)": 6145.3, "ZBL": 5995.6, "Kr–C": 6184.1, "Molière": 5925.3}, {"distance_Å": 0.2, "r²SCAN": 3541.0, "LDA": 3532.1, "PBE0": 3540.1, "ωB97M-V": 3541.6, "Hartree–Fock": 3547.7, "MP2": 3540.8, "CCSD(T)": 3541.8, "ZBL": 3501.4, "Kr–C": 3651.2, "Molière": 3514.0}, {"distance_Å": 0.25, "r²SCAN": 2191.7, "LDA": 2184.0, "PBE0": 2191.0, "ωB97M-V": 2192.1, "Hartree–Fock": 2197.3, "MP2": 2190.9, "CCSD(T)": 2191.9, "ZBL": 2217.7, "Kr–C": 2348.2, "Molière": 2282.8}, {"distance_Å": 0.3, "r²SCAN": 1442.2, "LDA": 1435.1, "PBE0": 1441.6, "ωB97M-V": 1442.6, "Hartree–Fock": 1447.4, "MP2": 1441.2, "CCSD(T)": 1442.3, "ZBL": 1482.7, "Kr–C": 1596.4, "Molière": 1578.7}, {"distance_Å": 0.35, "r²SCAN": 1000.5, "LDA": 994.0, "PBE0": 1000.0, "ωB97M-V": 1000.9, "Hartree–Fock": 1005.6, "MP2": 999.5, "CCSD(T)": 1000.7, "ZBL": 1031.5, "Kr–C": 1128.4, "Molière": 1142.4}, {"distance_Å": 0.4, "r²SCAN": 721.4, "LDA": 715.4, "PBE0": 720.9, "ωB97M-V": 721.8, "Hartree–Fock": 726.7, "MP2": 720.6, "CCSD(T)": 721.7, "ZBL": 740.0, "Kr–C": 821.1, "Molière": 854.9}, {"distance_Å": 0.45, "r²SCAN": 528.4, "LDA": 522.9, "PBE0": 527.9, "ωB97M-V": 528.7, "Hartree–Fock": 534.0, "MP2": 527.8, "CCSD(T)": 528.9, "ZBL": 544.4, "Kr–C": 611.2, "Molière": 656.1}, {"distance_Å": 0.5, "r²SCAN": 386.2, "LDA": 380.9, "PBE0": 385.6, "ωB97M-V": 386.2, "Hartree–Fock": 391.6, "MP2": 385.5, "CCSD(T)": 386.6, "ZBL": 408.9, "Kr–C": 463.6, "Molière": 513.5}, {"distance_Å": 0.6, "r²SCAN": 205.3, "LDA": 201.1, "PBE0": 205.1, "ωB97M-V": 205.6, "Hartree–Fock": 210.0, "MP2": 205.2, "CCSD(T)": 206.1, "ZBL": 242.3, "Kr–C": 278.7, "Molière": 327.9}, {"distance_Å": 0.7, "r²SCAN": 108.9, "LDA": 105.4, "PBE0": 108.3, "ωB97M-V": 108.5, "Hartree–Fock": 112.9, "MP2": 107.9, "CCSD(T)": 109.0, "ZBL": 151.1, "Kr–C": 175.7, "Molière": 217.6}, {"distance_Å": 0.8, "r²SCAN": 57.64, "LDA": 54.58, "PBE0": 57.17, "ωB97M-V": 57.21, "Hartree–Fock": 61.79, "MP2": 56.95, "CCSD(T)": 57.79, "ZBL": 97.9, "Kr–C": 114.9, "Molière": 148.1}, {"distance_Å": 0.9, "r²SCAN": 30.45, "LDA": 27.66, "PBE0": 30.07, "ωB97M-V": 30.04, "Hartree–Fock": 34.83, "MP2": 29.83, "CCSD(T)": 30.63, "ZBL": 65.32, "Kr–C": 77.31, "Molière": 102.7}, {"distance_Å": 1.0, "r²SCAN": 15.35, "LDA": 12.74, "PBE0": 15.09, "ωB97M-V": 15.01, "Hartree–Fock": 20.1, "MP2": 14.8, "CCSD(T)": 15.57, "ZBL": 44.62, "Kr–C": 53.28, "Molière": 72.17}, {"distance_Å": 1.1, "r²SCAN": 6.545, "LDA": 4.069, "PBE0": 6.447, "ωB97M-V": 6.35, "Hartree–Fock": 11.79, "MP2": 6.017, "CCSD(T)": 6.808, "ZBL": 31.07, "Kr–C": 37.41, "Molière": 51.26}, {"distance_Å": 1.2, "r²SCAN": 1.341, "LDA": -1.036, "PBE0": 1.408, "ωB97M-V": 1.318, "Hartree–Fock": 7.101, "MP2": 0.736, "CCSD(T)": 1.604, "ZBL": 22.0, "Kr–C": 26.68, "Molière": 36.72}, {"distance_Å": 1.3, "r²SCAN": -1.594, "LDA": -3.886, "PBE0": -1.373, "ωB97M-V": -1.441, "Hartree–Fock": 4.53, "MP2": -2.053, "CCSD(T)": -1.367, "ZBL": 15.8, "Kr–C": 19.27, "Molière": 26.49}, {"distance_Å": 1.4, "r²SCAN": -3.049, "LDA": -5.256, "PBE0": -2.7, "ωB97M-V": -2.727, "Hartree–Fock": 2.904, "MP2": -2.391, "CCSD(T)": -2.786, "ZBL": 11.5, "Kr–C": 14.05, "Molière": 19.23}], "closest_approach": {"about": "The turning point of a head-on collision with that energy in the centre-of-mass frame, by interpolating each method's energies.", "values": [{"energy_eV": 1, "distance_Å": {"r²SCAN": 1.209, "LDA": 1.153, "PBE0": 1.211, "ωB97M-V": 1.209, "MP2": 1.193, "CCSD(T)": 1.216, "ZBL": 2.311, "Kr–C": 2.32, "Molière": 2.384}, "formulas'_errors_in_%_of_r²SCAN's_distance": {"ZBL": 91.1, "Kr–C": 91.9, "Molière": 97.2}, "of_the_methods_but_Hartree–Fock": {"spread_in_%_of_r²SCAN's_distance": 5.2, "against_ZBL": "all stop the atoms closer together"}}, {"energy_eV": 3, "distance_Å": {"r²SCAN": 1.162, "LDA": 1.117, "PBE0": 1.162, "ωB97M-V": 1.16, "Hartree–Fock": 1.393, "MP2": 1.15, "CCSD(T)": 1.167, "ZBL": 1.868, "Kr–C": 1.924, "Molière": 2.008}, "formulas'_errors_in_%_of_r²SCAN's_distance": {"ZBL": 60.8, "Kr–C": 65.6, "Molière": 72.8}, "of_the_methods_but_Hartree–Fock": {"spread_in_%_of_r²SCAN's_distance": 4.3, "against_ZBL": "all stop the atoms closer together"}}, {"energy_eV": 10, "distance_Å": {"r²SCAN": 1.054, "LDA": 1.026, "PBE0": 1.052, "ωB97M-V": 1.051, "Hartree–Fock": 1.132, "MP2": 1.048, "CCSD(T)": 1.057, "ZBL": 1.445, "Kr–C": 1.511, "Molière": 1.609}, "formulas'_errors_in_%_of_r²SCAN's_distance": {"ZBL": 37.1, "Kr–C": 43.3, "Molière": 52.6}, "of_the_methods_but_Hartree–Fock": {"spread_in_%_of_r²SCAN's_distance": 2.9, "against_ZBL": "all stop the atoms closer together"}}, {"energy_eV": 30, "distance_Å": {"r²SCAN": 0.902, "LDA": 0.888, "PBE0": 0.9, "ωB97M-V": 0.9, "Hartree–Fock": 0.927, "MP2": 0.899, "CCSD(T)": 0.903, "ZBL": 1.11, "Kr–C": 1.165, "Molière": 1.262}, "formulas'_errors_in_%_of_r²SCAN's_distance": {"ZBL": 23.0, "Kr–C": 29.1, "Molière": 39.8}, "of_the_methods_but_Hartree–Fock": {"spread_in_%_of_r²SCAN's_distance": 1.6, "against_ZBL": "all stop the atoms closer together"}}, {"energy_eV": 100, "distance_Å": {"r²SCAN": 0.713, "LDA": 0.708, "PBE0": 0.713, "ωB97M-V": 0.713, "Hartree–Fock": 0.72, "MP2": 0.712, "CCSD(T)": 0.714, "ZBL": 0.795, "Kr–C": 0.834, "Molière": 0.907}, "formulas'_errors_in_%_of_r²SCAN's_distance": {"ZBL": 11.4, "Kr–C": 16.9, "Molière": 27.2}, "of_the_methods_but_Hartree–Fock": {"spread_in_%_of_r²SCAN's_distance": 0.8, "against_ZBL": "all stop the atoms closer together"}}, {"energy_eV": 300, "distance_Å": {"r²SCAN": 0.54, "LDA": 0.537, "PBE0": 0.54, "ωB97M-V": 0.54, "Hartree–Fock": 0.543, "MP2": 0.54, "CCSD(T)": 0.54, "ZBL": 0.558, "Kr–C": 0.585, "Molière": 0.621}, "formulas'_errors_in_%_of_r²SCAN's_distance": {"ZBL": 3.3, "Kr–C": 8.3, "Molière": 15.0}, "of_the_methods_but_Hartree–Fock": {"spread_in_%_of_r²SCAN's_distance": 0.5, "against_ZBL": "all stop the atoms closer together"}}, {"energy_eV": 1000, "distance_Å": {"r²SCAN": 0.3501, "LDA": 0.3491, "PBE0": 0.35, "ωB97M-V": 0.3501, "Hartree–Fock": 0.3508, "MP2": 0.3499, "CCSD(T)": 0.3501, "ZBL": 0.3545, "Kr–C": 0.3685, "Molière": 0.3723}, "formulas'_errors_in_%_of_r²SCAN's_distance": {"ZBL": 1.3, "Kr–C": 5.3, "Molière": 6.4}, "of_the_methods_but_Hartree–Fock": {"spread_in_%_of_r²SCAN's_distance": 0.3, "against_ZBL": "all stop the atoms closer together"}}, {"energy_eV": 3000, "distance_Å": {"r²SCAN": 0.2166, "LDA": 0.2163, "PBE0": 0.2165, "ωB97M-V": 0.2166, "Hartree–Fock": 0.2168, "MP2": 0.2165, "CCSD(T)": 0.2166, "ZBL": 0.2161, "Kr–C": 0.2213, "Molière": 0.2173}, "formulas'_errors_in_%_of_r²SCAN's_distance": {"ZBL": -0.2, "Kr–C": 2.2, "Molière": 0.4}, "of_the_methods_but_Hartree–Fock": {"spread_in_%_of_r²SCAN's_distance": 0.1, "against_ZBL": "all stop the atoms farther apart"}}]}, "momentum_transfer_cross_section": {"about": "The classical scattering integral of 1 − cos θ over the impact area, at that energy in the centre-of-mass frame, by our own quadrature. A calculated curve counts only where it's positive, so the pair's attraction is left out. The nuclear stopping is the energy that the moving atom loses to one at rest, integrated over the impact area, and so is that area times half its loss in a head-on collision. It's for the elements' mean masses, and leaves out electronic stopping.", "values": [{"energy_eV": 100, "area_Å²": {"r²SCAN": 1.88, "LDA": 1.85, "PBE0": 1.87, "ωB97M-V": 1.87, "MP2": 1.87, "CCSD(T)": 1.88, "ZBL": 2.47, "Kr–C": 2.72, "Molière": 3.23}, "formulas'_errors_in_%_of_r²SCAN's_area": {"ZBL": 31.4, "Kr–C": 44.9, "Molière": 72.0}, "nuclear_stopping": {"N on Cr": {"energy_in_the_laboratory_eV": 127, "eV_Å²": {"r²SCAN": 79.8, "ZBL": 105.0}}, "Cr on N": {"energy_in_the_laboratory_eV": 471, "eV_Å²": {"r²SCAN": 296.0, "ZBL": 389.0}}}}, {"energy_eV": 300, "area_Å²": {"r²SCAN": 1.13, "LDA": 1.12, "PBE0": 1.13, "ωB97M-V": 1.13, "MP2": 1.13, "CCSD(T)": 1.13, "ZBL": 1.27, "Kr–C": 1.4, "Molière": 1.63}, "formulas'_errors_in_%_of_r²SCAN's_area": {"ZBL": 12.3, "Kr–C": 23.7, "Molière": 43.7}, "nuclear_stopping": {"N on Cr": {"energy_in_the_laboratory_eV": 381, "eV_Å²": {"r²SCAN": 144.0, "ZBL": 162.0}}, "Cr on N": {"energy_in_the_laboratory_eV": 1414, "eV_Å²": {"r²SCAN": 535.0, "ZBL": 600.0}}}}, {"energy_eV": 1000, "area_Å²": {"r²SCAN": 0.535, "LDA": 0.532, "PBE0": 0.534, "ωB97M-V": 0.535, "MP2": 0.535, "CCSD(T)": 0.535, "ZBL": 0.545, "Kr–C": 0.595, "Molière": 0.638}, "formulas'_errors_in_%_of_r²SCAN's_area": {"ZBL": 2.0, "Kr–C": 11.3, "Molière": 19.3}, "nuclear_stopping": {"N on Cr": {"energy_in_the_laboratory_eV": 1269, "eV_Å²": {"r²SCAN": 227.0, "ZBL": 231.0}}, "Cr on N": {"energy_in_the_laboratory_eV": 4712, "eV_Å²": {"r²SCAN": 843.0, "ZBL": 859.0}}}}, {"energy_eV": 3000, "area_Å²": {"r²SCAN": 0.219, "LDA": 0.218, "PBE0": 0.219, "ωB97M-V": 0.219, "MP2": 0.219, "CCSD(T)": 0.219, "ZBL": 0.221, "Kr–C": 0.235, "Molière": 0.234}, "formulas'_errors_in_%_of_r²SCAN's_area": {"ZBL": 0.9, "Kr–C": 7.5, "Molière": 6.9}, "nuclear_stopping": {"N on Cr": {"energy_in_the_laboratory_eV": 3808, "eV_Å²": {"r²SCAN": 278.0, "ZBL": 281.0}}, "Cr on N": {"energy_in_the_laboratory_eV": 14136, "eV_Å²": {"r²SCAN": 1030.0, "ZBL": 1040.0}}}}]}, "electronic_states": {"about": "In r²SCAN. The screening is the energy as a share of the bare nuclei's repulsion. The spin is the excess of electrons with one spin over those with the other, or 2S. Where S² is well over S(S + 1), the determinant mixes several spin states, and its spin needn't be the true ground state's. Other methods' spins are given where their lowest configuration's differs. A dipole is positive if the second atom's end is. The next configuration's energy is over the lowest's, and is given only where one that was run lies within 1 eV. It has to differ in its numbers of σ, π, δ or φ electrons, or of doubly filled orbitals.", "values": [{"distance_Å": 0.1, "screening": 0.498, "electrons": "15 σ, 12 π, 4 δ", "spin": 1, "S²": 0.75, "highest_filled_level_eV": -3.6, "dipole_D": -1.04, "starts_tried": 5}, {"distance_Å": 0.125, "screening": 0.434, "electrons": "15 σ, 12 π, 4 δ", "spin": 1, "S²": 0.75, "highest_filled_level_eV": -3.33, "dipole_D": -1.43, "starts_tried": 6}, {"distance_Å": 0.15, "screening": 0.381, "electrons": "15 σ, 12 π, 4 δ", "spin": 1, "S²": 0.75, "highest_filled_level_eV": -3.16, "dipole_D": -1.62, "next_configuration_eV": 0.94, "starts_tried": 6}, {"distance_Å": 0.2, "screening": 0.293, "electrons": "15 σ, 12 π, 4 δ", "spin": 1, "S²": 0.75, "highest_filled_level_eV": -2.97, "dipole_D": -1.63, "next_configuration_eV": 0.79, "starts_tried": 6}, {"distance_Å": 0.25, "screening": 0.226, "electrons": "15 σ, 12 π, 4 δ", "spin": 1, "S²": 0.75, "highest_filled_level_eV": -2.88, "dipole_D": -1.33, "next_configuration_eV": 0.88, "starts_tried": 6}, {"distance_Å": 0.3, "screening": 0.179, "electrons": "15 σ, 12 π, 4 δ", "spin": 1, "S²": 0.75, "highest_filled_level_eV": -2.86, "dipole_D": -1.2, "starts_tried": 6}, {"distance_Å": 0.35, "screening": 0.145, "electrons": "15 σ, 12 π, 4 δ", "spin": 1, "S²": 0.75, "highest_filled_level_eV": -2.89, "dipole_D": -1.28, "starts_tried": 6}, {"distance_Å": 0.4, "screening": 0.119, "electrons": "15 σ, 12 π, 4 δ", "spin": 1, "S²": 0.75, "highest_filled_level_eV": -2.92, "dipole_D": -1.57, "next_configuration_eV": 1.0, "starts_tried": 6}, {"distance_Å": 0.45, "screening": 0.0983, "electrons": "15 σ, 12 π, 4 δ", "spin": 1, "S²": 0.75, "highest_filled_level_eV": -2.93, "dipole_D": -2.1, "next_configuration_eV": 0.94, "starts_tried": 12}, {"distance_Å": 0.5, "screening": 0.0798, "electrons": "15 σ, 12 π, 4 δ", "spin": 1, "S²": 0.75, "highest_filled_level_eV": -2.95, "dipole_D": -2.7, "next_configuration_eV": 0.91, "starts_tried": 16}, {"distance_Å": 0.6, "screening": 0.0509, "electrons": "16 σ, 12 π, 3 δ", "spin": 3, "S²": 3.75, "highest_filled_level_eV": -3.07, "dipole_D": -2.94, "spin_in_other_methods": {"LDA": 1}, "next_configuration_eV": 0.57, "starts_tried": 20}, {"distance_Å": 0.7, "screening": 0.0315, "electrons": "17 σ, 12 π, 2 δ", "spin": 3, "S²": 3.75, "highest_filled_level_eV": -3.04, "dipole_D": -3.03, "spin_in_other_methods": {"MP2": 1}, "next_configuration_eV": 0.35, "starts_tried": 23}, {"distance_Å": 0.8, "screening": 0.0191, "electrons": "17 σ, 12 π, 2 δ", "spin": 3, "S²": 3.75, "highest_filled_level_eV": -3.12, "dipole_D": -2.89, "starts_tried": 20}, {"distance_Å": 0.9, "screening": 0.0113, "electrons": "17 σ, 12 π, 2 δ", "spin": 3, "S²": 3.75, "highest_filled_level_eV": -3.35, "dipole_D": -2.26, "starts_tried": 20}, {"distance_Å": 1.0, "screening": 0.00634, "electrons": "17 σ, 12 π, 2 δ", "spin": 3, "S²": 3.76, "highest_filled_level_eV": -3.65, "dipole_D": -1.35, "starts_tried": 20}, {"distance_Å": 1.1, "screening": 0.00298, "electrons": "17 σ, 12 π, 2 δ", "spin": 3, "S²": 3.76, "highest_filled_level_eV": -4.0, "dipole_D": -0.32, "starts_tried": 19}, {"distance_Å": 1.2, "screening": 0.000665, "electrons": "17 σ, 12 π, 2 δ", "spin": 3, "S²": 3.77, "highest_filled_level_eV": -4.33, "dipole_D": 0.68, "starts_tried": 27}, {"distance_Å": 1.3, "screening": -0.000856, "electrons": "17 σ, 12 π, 2 δ", "spin": 3, "S²": 3.79, "highest_filled_level_eV": -4.63, "dipole_D": 1.57, "starts_tried": 27}, {"distance_Å": 1.4, "screening": -0.00176, "electrons": "17 σ, 12 π, 2 δ", "spin": 3, "S²": 3.85, "highest_filled_level_eV": -4.88, "dipole_D": 2.31, "starts_tried": 25}]}, "convergence_with_the_basis": [{"distance_Å": 0.2, "r²SCAN_eV": {"double_zeta": 3556.7, "triple_zeta": 3541.0, "quadruple_zeta": 3540.5}, "triple_over_quadruple_in_%": 0.0}, {"distance_Å": 0.5, "r²SCAN_eV": {"double_zeta": 393.8, "triple_zeta": 386.2, "quadruple_zeta": 385.7}, "triple_over_quadruple_in_%": 0.1}, {"distance_Å": 0.9, "r²SCAN_eV": {"double_zeta": 31.34, "triple_zeta": 30.45, "quadruple_zeta": 30.34}, "triple_over_quadruple_in_%": 0.4}, {"distance_Å": 1.2, "r²SCAN_eV": {"double_zeta": 1.478, "triple_zeta": 1.341, "quadruple_zeta": 1.323}, "triple_over_quadruple_in_%": 1.3}], "against_VASP": {"about": "How close VASP's PAW files can come. These are other runs than those above: r²SCAN without spin and with Fermi smearing of 0.3 eV, for the pair and its atoms, so that both codes treat spin and occupations alike. The values are free energies. VASP had its PBE-made files, a cubic box of 11 Å and the stated cutoff. Its error is against PySCF with all electrons, and includes those of its frozen cores, its overlapping spheres, its cutoff and its box, and that of PySCF's basis. The box's reached 3.5% in tests with Cs, at 3 eV. VASP's error is given as a percentage only where the all-electron repulsion is over 3 eV. A null is a run that didn't converge or finish, as VASP's may not where its spheres overlap far.", "values": [{"distance_Å": 0.6, "all_electrons_eV": 198.0, "VASP_eV": {"N and Cr at 400 eV": 156.8, "N and Cr_pv at 400 eV": 234.6, "N_h_GW and Cr_sv_GW at 900 eV": 218.6}, "error_in_%": {"N and Cr at 400 eV": -20.8, "N and Cr_pv at 400 eV": 18.5, "N_h_GW and Cr_sv_GW at 900 eV": 10.4}}, {"distance_Å": 0.7, "all_electrons_eV": 101.4, "VASP_eV": {"N and Cr at 400 eV": 94.96, "N and Cr_pv at 400 eV": 129.8, "N_h_GW and Cr_sv_GW at 900 eV": 110.7}, "error_in_%": {"N and Cr at 400 eV": -6.3, "N and Cr_pv at 400 eV": 28.1, "N_h_GW and Cr_sv_GW at 900 eV": 9.2}}, {"distance_Å": 0.8, "all_electrons_eV": 50.46, "VASP_eV": {"N and Cr at 400 eV": 56.1, "N and Cr_pv at 400 eV": 69.18, "N_h_GW and Cr_sv_GW at 900 eV": 54.34}, "error_in_%": {"N and Cr at 400 eV": 11.2, "N and Cr_pv at 400 eV": 37.1, "N_h_GW and Cr_sv_GW at 900 eV": 7.7}}, {"distance_Å": 0.9, "all_electrons_eV": 23.49, "VASP_eV": {"N and Cr at 400 eV": 30.92, "N and Cr_pv at 400 eV": 34.51, "N_h_GW and Cr_sv_GW at 900 eV": 24.92}, "error_in_%": {"N and Cr at 400 eV": 31.6, "N and Cr_pv at 400 eV": 46.9, "N_h_GW and Cr_sv_GW at 900 eV": 6.1}}, {"distance_Å": 1.0, "all_electrons_eV": 8.553, "VASP_eV": {"N and Cr at 400 eV": 14.47, "N and Cr_pv at 400 eV": 14.81, "N_h_GW and Cr_sv_GW at 900 eV": 9.069}, "error_in_%": {"N and Cr at 400 eV": 69.2, "N and Cr_pv at 400 eV": 73.1, "N_h_GW and Cr_sv_GW at 900 eV": 6.0}}, {"distance_Å": 1.1, "all_electrons_eV": -0.119, "VASP_eV": {"N and Cr at 400 eV": 3.827, "N and Cr_pv at 400 eV": 3.361, "N_h_GW and Cr_sv_GW at 900 eV": 0.075}}, {"distance_Å": 1.2, "all_electrons_eV": -5.204, "VASP_eV": {"N and Cr at 400 eV": -2.816, "N and Cr_pv at 400 eV": -3.33, "N_h_GW and Cr_sv_GW at 900 eV": -5.113}}, {"distance_Å": 1.3, "all_electrons_eV": -8.02, "VASP_eV": {"N and Cr at 400 eV": -6.67, "N and Cr_pv at 400 eV": -7.036, "N_h_GW and Cr_sv_GW at 900 eV": -7.959}}, {"distance_Å": 1.4, "all_electrons_eV": -9.34, "VASP_eV": {"N and Cr at 400 eV": -8.629, "N and Cr_pv at 400 eV": -8.824, "N_h_GW and Cr_sv_GW at 900 eV": -9.291}}, {"distance_Å": 1.5, "all_electrons_eV": -9.689, "VASP_eV": {"N and Cr at 400 eV": -9.343, "N and Cr_pv at 400 eV": -9.405, "N_h_GW and Cr_sv_GW at 900 eV": -9.648}}, {"distance_Å": 1.6, "all_electrons_eV": -9.438, "VASP_eV": {"N and Cr at 400 eV": -9.285, "N and Cr_pv at 400 eV": -9.267, "N_h_GW and Cr_sv_GW at 900 eV": -9.402}}, {"distance_Å": 1.8, "all_electrons_eV": -8.077, "VASP_eV": {"N and Cr at 400 eV": -8.054, "N and Cr_pv at 400 eV": -7.992, "N_h_GW and Cr_sv_GW at 900 eV": -8.047}}]}, "run_times": ["a free atom's levels in PySCF, in r²SCAN and then Hartree–Fock, to choose its frozen core, 2 runs (1 atoms): 2 to 7 s each on 16 vCPUs (AMD EPYC).", "all-electron runs of a free atom in PySCF: a search of its configurations in r²SCAN, and then LDA, PBE0, ωB97M-V, Hartree–Fock, MP2 and CCSD(T), 2 runs (1 atoms): 9 to 78 s each on 16 vCPUs (AMD EPYC, Intel Xeon).", "all-electron runs of the pair at each distance in PySCF: a search of its configurations in r²SCAN, and then LDA, PBE0, ωB97M-V, Hartree–Fock, MP2 and CCSD(T) (2 atoms): 1,928 s on 16 vCPUs (AMD EPYC).", "a search of the pair's configurations, in all-electron Hartree–Fock in PySCF (2 atoms): 98 s on 16 vCPUs (AMD EPYC).", "all-electron runs of a free atom in PySCF, from each high-spin filling of its s and d orbitals: r²SCAN, LDA, PBE0, ωB97M-V, Hartree–Fock, MP2 and CCSD(T) (1 atoms): 167 s on 16 vCPUs (AMD EPYC).", "all-electron r²SCAN single points without spin in PySCF, of the pair and its atoms (2 atoms): 88 s on 16 vCPUs (AMD EPYC)."]}